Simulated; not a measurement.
{"formula": "Ca(OH)Cl", "space_group": "P6_3mc", "property": "phonon spectrum", "method": {"name": "harmonic phonons by finite displacements in r²SCAN", "program": "The DFT code for the forces and phonopy 4.13 for the interpolation, with our own scripts for the force constants and sums", "known_error": "In our tests of r²SCAN on insulators without moments, the highest optical frequency at Γ, without any longitudinal shift, was typically 1.3% from the measured one (91 crystals) and the entropy at 298 K 1.2% (62), with nine in ten within about 6 and 4%, but one soft polar mode was 30% too low."}, "notes": ["The force constants are from frozen waves at 8 distinct wavevectors, on a superlattice that is at least 13 Å across.", "The LO–TO splitting is from Born charges and ε∞ found by perturbation theory with r²SCAN.", "The optical frequencies at Γ are without the shift of the longitudinal modes.", "The sums over the modes are given whether or not the crystal survives to each temperature, and leave out anharmonicity and thermal expansion.", "An instability between the calculated wavevectors could be missed, as could a weak one to a uniform strain.", "The Debye temperature is that of a Debye spectrum with the same mean frequency, and can lie far from the usual one, which rests on the sound waves.", "The dispersion's lines are in the reciprocal axes of the conventional cell, and run from Γ up to the wave that doubles the primitive cell. A point with * is interpolated, which is least sure for the lowest branches, and can make a real mode imaginary. At ζ = 0 the longitudinal modes have their shift for that direction.", "The remaining notes are on the crystal's structure and ground state.", "The gap in r²SCAN is typically 20 to 30% too narrow, by our tests."], "structure": {"cell": {"a": 3.866, "c": 9.81}, "sites": [["Ca", "2b", "1/3", "2/3", 0], ["O", "2a", 0, 0, 0.0667], ["H", "2a", 0, 0, 0.1652], ["Cl", "2b", "1/3", "2/3", 0.3164]], "relaxed_in": "r²SCAN", "starting_structure": "a calculated one from the Materials Project"}, "values": {"has_imaginary_modes": false, "highest_frequency_cm-1": 3754, "optical_frequencies_at_gamma_cm-1": [70, 70, 137, 137, 138, 152, 152, 204, 222, 330, 338, 338, 339, 339, 381, 659, 659, 659, 659, 3747, 3753], "highest_longitudinal_frequency_at_gamma_cm-1": 3754, "frequencies_at_zone_boundary_cm-1": {"A": [47, 47, 47, 47, 88, 88, 145, 145, 145, 145, 248, 248, 339, 339, 339, 339, 381, 381, 659, 659, 659, 659, 3754, 3754], "M": [81, 85, 112, 130, 134, 153, 160, 164, 178, 184, 241, 244, 330, 332, 333, 340, 352, 357, 663, 666, 723, 735, 3742, 3743], "L": [86, 86, 118, 118, 147, 147, 161, 161, 180, 180, 244, 244, 331, 331, 336, 336, 355, 355, 665, 665, 729, 729, 3743, 3743]}, "dispersion_cm-1": {"(ζ, 0, 0)": {"ζ = 0": [0, 0, 0, 70, 70, 137, 137, 138, 152, 181, 204, 222, 330, 339, 339, 339, 381, 412, 659, 659, 659, 717, 3747, 3753], "ζ = 1/8*": [36, 40, 73, 81, 95, 123, 137, 152, 153, 185, 201, 215, 327, 337, 339, 355, 360, 409, 658, 662, 677, 717, 3746, 3751], "ζ = 1/4*": [67, 75, 97, 103, 129, 135, 138, 153, 181, 187, 206, 210, 320, 330, 335, 337, 374, 397, 659, 666, 706, 719, 3744, 3746], "ζ = 3/8*": [77, 89, 101, 122, 136, 148, 154, 165, 178, 186, 229, 233, 321, 324, 332, 333, 370, 376, 662, 667, 721, 728, 3743, 3744], "ζ = 1/2": [81, 85, 112, 130, 134, 153, 160, 164, 178, 184, 241, 244, 330, 332, 333, 340, 352, 357, 663, 666, 723, 735, 3742, 3743]}, "(ζ, ζ, 0)": {"ζ = 0": [0, 0, 0, 70, 70, 137, 137, 138, 152, 181, 204, 222, 330, 339, 339, 339, 381, 412, 659, 659, 659, 717, 3747, 3753], "ζ = 1/6": [75, 87, 96, 116, 135, 142, 150, 160, 178, 189, 206, 211, 318, 323, 335, 338, 374, 390, 666, 667, 711, 718, 3743, 3745], "ζ = 1/4*": [75, 88, 130, 145, 152, 164, 166, 176, 179, 185, 222, 226, 320, 324, 334, 335, 360, 362, 677, 678, 715, 720, 3742, 3743], "ζ = 1/3": [82, 82, 137, 159, 162, 162, 170, 170, 208, 208, 216, 218, 323, 330, 334, 334, 345, 345, 689, 689, 710, 710, 3742, 3742], "ζ = 1/2": [81, 85, 112, 130, 134, 153, 160, 164, 178, 184, 241, 244, 330, 332, 333, 340, 352, 357, 663, 666, 723, 735, 3742, 3743]}, "(0, 0, ζ)": {"ζ = 0": [0, 0, 0, 70, 70, 137, 137, 138, 152, 152, 222, 265, 339, 339, 339, 339, 381, 381, 659, 659, 659, 659, 3753, 3754], "ζ = 1/8*": [12, 12, 23, 68, 68, 134, 138, 138, 151, 151, 225, 264, 339, 339, 339, 339, 381, 381, 659, 659, 659, 659, 3753, 3754], "ζ = 1/4*": [24, 24, 45, 63, 63, 123, 140, 140, 150, 150, 232, 261, 339, 339, 339, 339, 381, 381, 659, 659, 659, 659, 3753, 3754], "ζ = 3/8*": [36, 36, 56, 56, 67, 107, 142, 142, 148, 148, 240, 255, 339, 339, 339, 339, 381, 381, 659, 659, 659, 659, 3754, 3754], "ζ = 1/2": [47, 47, 47, 47, 88, 88, 145, 145, 145, 145, 248, 248, 339, 339, 339, 339, 381, 381, 659, 659, 659, 659, 3754, 3754]}}, "density_of_states": {"bin_width_cm-1": 200, "percent_of_modes": [42, 33, 0, 17, 0, 0, 0, 0, 0, 0, 0, 0, 0, 0, 0, 0, 0, 0, 8]}, "mean_frequency_cm-1": 588, "mean_frequency_by_element_cm-1": {"Ca": 197, "O": 378, "H": 1624, "Cl": 152}, "debye_temperature_of_the_mean_frequency_K": 1127, "widest_gap_cm-1": 3007, "branch_groups": [{"branches": 12, "range_cm-1": [0, 265], "kinetic_energy_percent": {"Cl": 49, "Ca": 38, "O": 12}}, {"branches": 6, "range_cm-1": [317, 412], "kinetic_energy_percent": {"O": 70, "Ca": 24}}, {"branches": 4, "range_cm-1": [658, 735], "kinetic_energy_percent": {"H": 93}}, {"branches": 2, "range_cm-1": [3742, 3754], "kinetic_energy_percent": {"H": 94}}], "zero_point_energy_meV_per_atom": 109.3, "vibrational_free_energy_meV_per_atom": {"50 K": 109, "100 K": 107, "200 K": 96, "298 K": 76, "600 K": -17, "1000 K": -193}, "vibrational_entropy_J_per_K_mol_atoms": {"50 K": 1.7, "100 K": 6.3, "200 K": 15.2, "298 K": 22.1, "600 K": 36.4, "1000 K": 47.7}, "isochoric_heat_capacity_J_per_K_mol_atoms": {"50 K": 3.9, "100 K": 9.7, "200 K": 15.8, "298 K": 18.7, "600 K": 21.6, "1000 K": 22.6}, "isochoric_specific_heat_at_298_K_J_per_g_K": 0.806, "mean_on_site_force_constant_N_per_m": {"Ca": 118, "O": 354, "H": 280, "Cl": 53}, "rms_displacement_along_one_axis_at_298_K_Å": {"Ca": 0.111, "O": 0.108, "H": 0.185, "Cl": 0.118}, "rms_displacement_along_one_axis_at_0_K_Å": {"Ca": 0.054, "O": 0.064, "H": 0.147, "Cl": 0.06}, "rms_displacement_by_axis_at_298_K_Å": {"Ca": {"c": 0.141, "perpendicular to c": 0.094}, "O": {"c": 0.108, "perpendicular to c": 0.108}, "H": {"c": 0.125, "perpendicular to c": 0.208}, "Cl": {"c": 0.112, "perpendicular to c": 0.121}}}, "ground_state": {"method": "r²SCAN", "program": "dft", "energy_above_hull_meV_per_atom": 0, "magnetic_order": "none"}, "notes_on_the_results": {"notes": ["The zone's boundary is listed only where a wave doubles the cell. The softest mode there has 45% of its kinetic energy on Ca, 37% on Cl and 17% on O, and moves the atoms mostly perpendicular to c."]}, "run_times": {"this_property": ["r²SCAN single point, 29 runs: from 9 s (8 atoms, 144 k-points) to 22 s (16 atoms, 72 k-points) on 4 vCPUs (AMD EPYC), summing to 8.4 min.", "r²SCAN single point, 18 runs: from 9 s (24 atoms, 48 k-points) to 26 s (48 atoms, 24 k-points) on 16 vCPUs (AMD EPYC), summing to 5.8 min.", "r²SCAN DFPT permittivity and Born charges with their ground state (8 atoms, 108 k-points, further k-points of its own for the field's response): 13 s on 4 vCPUs (AMD EPYC).", "phonopy, phonon spectrum and thermal properties from given force constants (8 atoms): 2 s on 4 vCPUs (AMD EPYC).", "phonopy, phonon density of states from given force constants (8 atoms): 3 s on 4 vCPUs (AMD EPYC).", "phonopy, phonon dispersion from given force constants (8 atoms): 1 s on 4 vCPUs (AMD EPYC).", "Together these used 2.1 vCPU-hours."]}}